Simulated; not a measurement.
{"series": "XPS lines: interstitial H in a stack of HfO₂/SiO₂ on Si(001), by its depth at interface 1, the upper (001) face of Si under SiO₂", "what_changes": "its depth. The atom with the hole differs too, as each member says", "about": "These values are gathered from the members' own records, and the series may have further members that aren't given here. A pair of members is compared in the methods that have both. The methods disagree on it if two put it in opposite orders, each by more than any stated margin, and it's otherwise too close to tell if one is within that margin. Signs are counted likewise. A percentage is null where the mean size is within the margin. Agreement between methods doesn't show that they're right.", "quantities": [{"quantity": "the change that the defect makes in an atom's O 1s binding energy, in eV, with the defect in charge +1", "methods_and_checks": ["XPS binding energies by ΔSCF in VASP 6.6.1, with plane waves to 420 eV and PAW potentials, in the screened hybrid HSE06, the meta-GGA r²SCAN and the GGA PBEsol, each self-consistent. A binding energy is the total energy with one core electron taken from one atom, less the ground state's, with the atoms held. The valence electrons relax about the hole. The hole is spherical and has no spin, and the other core electrons are frozen, so there are no multiplets, spin–orbit splittings, satellites or widths. The structures were relaxed beforehand in our DFT code's HSE06. The runs have the one k-point (¼, ¼, ¼). The electron leaves the cell, and the hole's periodic images are removed by this study's own solution of Komsa and Pasquarello's model, with the layers' calculated optical permittivities. That leaves a lone hole at its nearest interface, with the thick layer on each side going on for ever, and with any layer of under 8.5 Å between them as it is. No layer has free carriers. The defect has the lowest form that a search found near its site, from starts that were built by rule or proposed by learned potentials. It's named as it was built, and its bonds show what it became. Only a few of the added and near atoms have a hole. Most near ones were picked for a bond to an added atom or for the largest change of their potential in our DFT code, so they aren't typical. Each charge has the spin that a search for lower electronic states found in our DFT code, and keeps it with the hole. Of the charges that stayed at the defect, those given are up to three that HSE06 has lowest as the Fermi level crosses the gap of Si, with the one at its top, and the neutral one of a bare O vacancy. None under −4 was tried, and those over +4 only for some impurities and added protons. The defect's own images are removed by that model too, with static permittivities, and its cell is lined up with the clean stack at the far atoms. Each binding energy is calculated as a difference from the same line in a gas, and put on an absolute scale by the measured O 1s at 539.9 eV in H₂O (as given in Huang, J. Chem. Theory Comput., 20, 7990, 2024). A shift uses no measured value. The valence edge of Si is its bulk's, at the layer's middle in the clean stack, in each functional's own bands, and a crystal's includes spin–orbit coupling. Its distance from this cell's last filled level is our DFT code's, with r²SCAN's for PBEsol. A measurement from the Fermi level is higher by that level's height over the edge. Against measurements, this study's HSE06 values (r²SCAN's at metals) were off on average by 0.32 eV (28.4%) in 55 shifts of atoms at interfaces or defects (with the right sign in 50 of the 51 of 0.3 eV or more), 0.33 eV (12.1%) in 16 shifts between layers (with the right sign in 16 of the 16 of 0.3 eV or more) and 0.42 eV (42% of a typical shift of 1 eV) in 38 lines counted from another element's or from a metal's Fermi level. Our marks are 25% with nine right signs in ten for each of the first two groups, and 0.5 eV for the third. By those, the first misses. Without GeO₂'s values, whose miss led us to change Ge's PAW file, the first group was 0.29 eV (26.6%) off, and the first misses. 49 more measured values have no calculated one. A measured peak's assignment to a bonding is itself often inferred, and some were measured on another shell, as Ga's and Ge's 3d. Of the shifts in the first two groups, O's 12 were 0.50 eV (32.1%) off. As a test of the frozen core, HSE06's shifts between gas molecules were set against all-electron ΔSCF in PySCF: O 1s was, on average over 15 shifts, 0.02 eV (1%) off. Each value is one atom's, in one small model, and atoms of one bonding differ by a few tenths of an eV in a glass. The core is frozen but for the hole."], "members": [{"member": "interstitial H, 0.9 Å into the Si from interface 1: O97, 2.5 Å from the defect's centre, with bonds to two Si"}, {"member": "interstitial H, 0.9 Å into the Si from interface 1: O99, 2.5 Å from the defect's centre, with bonds to two Si", "HSE06": 0.93, "r²SCAN": 0.89}, {"member": "interstitial H, 0.9 Å into the Si from interface 1: O103, 5.8 Å from the defect's centre, with bonds to two Si"}, {"member": "interstitial H, 0.7 Å into the Si from interface 1: O99, 2.5 Å from the defect's centre, with bonds to two Si", "HSE06": 0.86, "r²SCAN": 0.79}, {"member": "interstitial H, 1.3 Å into the amorphous SiO₂ from interface 1: O100, 2.5 Å from the defect's centre, with bonds to two Si"}]}, {"quantity": "the change that the defect makes in an atom's Si 2p binding energy, in eV, with the defect in charge +1", "methods_and_checks": ["XPS binding energies by ΔSCF in VASP 6.6.1, with plane waves to 420 eV and PAW potentials, in the screened hybrid HSE06, the meta-GGA r²SCAN and the GGA PBEsol, each self-consistent. A binding energy is the total energy with one core electron taken from one atom, less the ground state's, with the atoms held. The valence electrons relax about the hole. The hole is spherical and has no spin, and the other core electrons are frozen, so there are no multiplets, spin–orbit splittings, satellites or widths. The structures were relaxed beforehand in our DFT code's HSE06. The runs have the one k-point (¼, ¼, ¼). The electron leaves the cell, and the hole's periodic images are removed by this study's own solution of Komsa and Pasquarello's model, with the layers' calculated optical permittivities. That leaves a lone hole at its nearest interface, with the thick layer on each side going on for ever, and with any layer of under 8.5 Å between them as it is. No layer has free carriers. The defect has the lowest form that a search found near its site, from starts that were built by rule or proposed by learned potentials. It's named as it was built, and its bonds show what it became. Only a few of the added and near atoms have a hole. Most near ones were picked for a bond to an added atom or for the largest change of their potential in our DFT code, so they aren't typical. Each charge has the spin that a search for lower electronic states found in our DFT code, and keeps it with the hole. Of the charges that stayed at the defect, those given are up to three that HSE06 has lowest as the Fermi level crosses the gap of Si, with the one at its top, and the neutral one of a bare O vacancy. None under −4 was tried, and those over +4 only for some impurities and added protons. The defect's own images are removed by that model too, with static permittivities, and its cell is lined up with the clean stack at the far atoms. Each binding energy is calculated as a difference from the same line in a gas, and put on an absolute scale by the measured Si 2p at 107.3 eV in SiH₄ (as given in Ozaki, arXiv:1607.05544, 2016). A shift uses no measured value. The valence edge of Si is its bulk's, at the layer's middle in the clean stack, in each functional's own bands, and a crystal's includes spin–orbit coupling. Its distance from this cell's last filled level is our DFT code's, with r²SCAN's for PBEsol. A measurement from the Fermi level is higher by that level's height over the edge. Against measurements, this study's HSE06 values (r²SCAN's at metals) were off on average by 0.32 eV (28.4%) in 55 shifts of atoms at interfaces or defects (with the right sign in 50 of the 51 of 0.3 eV or more), 0.33 eV (12.1%) in 16 shifts between layers (with the right sign in 16 of the 16 of 0.3 eV or more) and 0.42 eV (42% of a typical shift of 1 eV) in 38 lines counted from another element's or from a metal's Fermi level. Our marks are 25% with nine right signs in ten for each of the first two groups, and 0.5 eV for the third. By those, the first misses. Without GeO₂'s values, whose miss led us to change Ge's PAW file, the first group was 0.29 eV (26.6%) off, and the first misses. 49 more measured values have no calculated one. A measured peak's assignment to a bonding is itself often inferred, and some were measured on another shell, as Ga's and Ge's 3d. Of the shifts in the first two groups, Si's 36 were 0.20 eV (10.8%) off. As a test of the frozen core, HSE06's shifts between gas molecules were set against all-electron ΔSCF in PySCF: Si 2p was, on average over 5 shifts, 0.26 eV (12%) too large. Each value is one atom's, in one small model, and atoms of one bonding differ by a few tenths of an eV in a glass. The core is frozen but for the hole."], "members": [{"member": "interstitial H, 0.9 Å into the Si from interface 1: Si85, bonded to the added H, with bonds to three Si and one H"}, {"member": "interstitial H, 0.9 Å into the Si from interface 1: Si96, 4.6 Å from the defect's centre, with bonds to two O and two Si"}, {"member": "interstitial H, 0.9 Å into the Si from interface 1: Si95, bonded to the added H, with bonds to two O, one H and one Si", "HSE06": 1.12}, {"member": "interstitial H, 0.9 Å into the Si from interface 1: Si92, 5.1 Å from the defect's centre, with bonds to three Si and one O"}, {"member": "interstitial H, 1.3 Å into the amorphous SiO₂ from interface 1: Si138, 4.5 Å from the defect's centre, with bonds to four O", "HSE06": 0.08, "r²SCAN": 0.06, "PBEsol": 0.04}, {"member": "interstitial H, 1.3 Å into the amorphous SiO₂ from interface 1: Si89, bonded to the added H, with bonds to two O, one H and one Si", "PBEsol": 0.4}, {"member": "interstitial H, 7.8 Å into the Si from interface 4: Si47, bonded to the added H, with bonds to three Si and one H", "HSE06": 1.05}, {"member": "interstitial H, 7.8 Å into the Si from interface 4: Si52, bonded to the added H, with bonds to three Si and one H", "HSE06": 1.05}]}, {"quantity": "the change that the defect makes in an atom's O 1s binding energy, in eV, with the defect in charge −1", "methods_and_checks": ["XPS binding energies by ΔSCF in VASP 6.6.1, with plane waves to 420 eV and PAW potentials, in the screened hybrid HSE06, the meta-GGA r²SCAN and the GGA PBEsol, each self-consistent. A binding energy is the total energy with one core electron taken from one atom, less the ground state's, with the atoms held. The valence electrons relax about the hole. The hole is spherical and has no spin, and the other core electrons are frozen, so there are no multiplets, spin–orbit splittings, satellites or widths. The structures were relaxed beforehand in our DFT code's HSE06. The runs have the one k-point (¼, ¼, ¼). The electron leaves the cell, and the hole's periodic images are removed by this study's own solution of Komsa and Pasquarello's model, with the layers' calculated optical permittivities. That leaves a lone hole at its nearest interface, with the thick layer on each side going on for ever, and with any layer of under 8.5 Å between them as it is. No layer has free carriers. The defect has the lowest form that a search found near its site, from starts that were built by rule or proposed by learned potentials. It's named as it was built, and its bonds show what it became. Only a few of the added and near atoms have a hole. Most near ones were picked for a bond to an added atom or for the largest change of their potential in our DFT code, so they aren't typical. Each charge has the spin that a search for lower electronic states found in our DFT code, and keeps it with the hole. Of the charges that stayed at the defect, those given are up to three that HSE06 has lowest as the Fermi level crosses the gap of Si, with the one at its top, and the neutral one of a bare O vacancy. None under −4 was tried, and those over +4 only for some impurities and added protons. The defect's own images are removed by that model too, with static permittivities, and its cell is lined up with the clean stack at the far atoms. Each binding energy is calculated as a difference from the same line in a gas, and put on an absolute scale by the measured O 1s at 539.9 eV in H₂O (as given in Huang, J. Chem. Theory Comput., 20, 7990, 2024). A shift uses no measured value. The valence edge of Si is its bulk's, at the layer's middle in the clean stack, in each functional's own bands, and a crystal's includes spin–orbit coupling. Its distance from this cell's last filled level is our DFT code's, with r²SCAN's for PBEsol. A measurement from the Fermi level is higher by that level's height over the edge. Against measurements, this study's HSE06 values (r²SCAN's at metals) were off on average by 0.32 eV (28.4%) in 55 shifts of atoms at interfaces or defects (with the right sign in 50 of the 51 of 0.3 eV or more), 0.33 eV (12.1%) in 16 shifts between layers (with the right sign in 16 of the 16 of 0.3 eV or more) and 0.42 eV (42% of a typical shift of 1 eV) in 38 lines counted from another element's or from a metal's Fermi level. Our marks are 25% with nine right signs in ten for each of the first two groups, and 0.5 eV for the third. By those, the first misses. Without GeO₂'s values, whose miss led us to change Ge's PAW file, the first group was 0.29 eV (26.6%) off, and the first misses. 49 more measured values have no calculated one. A measured peak's assignment to a bonding is itself often inferred, and some were measured on another shell, as Ga's and Ge's 3d. Of the shifts in the first two groups, O's 12 were 0.50 eV (32.1%) off. As a test of the frozen core, HSE06's shifts between gas molecules were set against all-electron ΔSCF in PySCF: O 1s was, on average over 15 shifts, 0.02 eV (1%) off. Each value is one atom's, in one small model, and atoms of one bonding differ by a few tenths of an eV in a glass. The core is frozen but for the hole."], "members": [{"member": "interstitial H, 0.9 Å into the Si from interface 1: O99, 3.3 Å from the defect's centre, with bonds to two Si", "HSE06": -1.45, "r²SCAN": -1.4, "PBEsol": -1.26}, {"member": "interstitial H, 0.4 Å into the Si from interface 1: O99, 3.3 Å from the defect's centre, with bonds to two Si", "HSE06": -1.33, "r²SCAN": -1.3, "PBEsol": -1.16}, {"member": "interstitial H, 0.9 Å into the amorphous SiO₂ from interface 1: O103, 2.3 Å from the defect's centre, with bonds to two Si", "HSE06": -1.08, "r²SCAN": -1.04, "PBEsol": -0.93}, {"member": "interstitial H, 1.4 Å into the amorphous SiO₂ from interface 1: O97, 5.8 Å from the defect's centre, with bonds to two Si"}, {"member": "interstitial H, 2.2 Å into the amorphous SiO₂ from interface 1: O100, 3.1 Å from the defect's centre, with bonds to two Si", "note": "With the defect in charge −1, 4 bonds beyond the defect's own atoms have formed or broken, so the changes include a rearrangement of the stack.", "HSE06": -0.08, "r²SCAN": -0.08, "PBEsol": -0.06}]}, {"quantity": "the change that the defect makes in an atom's Si 2p binding energy, in eV, with the defect in charge −1", "methods_and_checks": ["XPS binding energies by ΔSCF in VASP 6.6.1, with plane waves to 420 eV and PAW potentials, in the screened hybrid HSE06, the meta-GGA r²SCAN and the GGA PBEsol, each self-consistent. A binding energy is the total energy with one core electron taken from one atom, less the ground state's, with the atoms held. The valence electrons relax about the hole. The hole is spherical and has no spin, and the other core electrons are frozen, so there are no multiplets, spin–orbit splittings, satellites or widths. The structures were relaxed beforehand in our DFT code's HSE06. The runs have the one k-point (¼, ¼, ¼). The electron leaves the cell, and the hole's periodic images are removed by this study's own solution of Komsa and Pasquarello's model, with the layers' calculated optical permittivities. That leaves a lone hole at its nearest interface, with the thick layer on each side going on for ever, and with any layer of under 8.5 Å between them as it is. No layer has free carriers. The defect has the lowest form that a search found near its site, from starts that were built by rule or proposed by learned potentials. It's named as it was built, and its bonds show what it became. Only a few of the added and near atoms have a hole. Most near ones were picked for a bond to an added atom or for the largest change of their potential in our DFT code, so they aren't typical. Each charge has the spin that a search for lower electronic states found in our DFT code, and keeps it with the hole. Of the charges that stayed at the defect, those given are up to three that HSE06 has lowest as the Fermi level crosses the gap of Si, with the one at its top, and the neutral one of a bare O vacancy. None under −4 was tried, and those over +4 only for some impurities and added protons. The defect's own images are removed by that model too, with static permittivities, and its cell is lined up with the clean stack at the far atoms. Each binding energy is calculated as a difference from the same line in a gas, and put on an absolute scale by the measured Si 2p at 107.3 eV in SiH₄ (as given in Ozaki, arXiv:1607.05544, 2016). A shift uses no measured value. The valence edge of Si is its bulk's, at the layer's middle in the clean stack, in each functional's own bands, and a crystal's includes spin–orbit coupling. Its distance from this cell's last filled level is our DFT code's, with r²SCAN's for PBEsol. A measurement from the Fermi level is higher by that level's height over the edge. Against measurements, this study's HSE06 values (r²SCAN's at metals) were off on average by 0.32 eV (28.4%) in 55 shifts of atoms at interfaces or defects (with the right sign in 50 of the 51 of 0.3 eV or more), 0.33 eV (12.1%) in 16 shifts between layers (with the right sign in 16 of the 16 of 0.3 eV or more) and 0.42 eV (42% of a typical shift of 1 eV) in 38 lines counted from another element's or from a metal's Fermi level. Our marks are 25% with nine right signs in ten for each of the first two groups, and 0.5 eV for the third. By those, the first misses. Without GeO₂'s values, whose miss led us to change Ge's PAW file, the first group was 0.29 eV (26.6%) off, and the first misses. 49 more measured values have no calculated one. A measured peak's assignment to a bonding is itself often inferred, and some were measured on another shell, as Ga's and Ge's 3d. Of the shifts in the first two groups, Si's 36 were 0.20 eV (10.8%) off. As a test of the frozen core, HSE06's shifts between gas molecules were set against all-electron ΔSCF in PySCF: Si 2p was, on average over 5 shifts, 0.26 eV (12%) too large. Each value is one atom's, in one small model, and atoms of one bonding differ by a few tenths of an eV in a glass. The core is frozen but for the hole."], "members": [{"member": "interstitial H, 0.9 Å into the Si from interface 1: Si85, 2.7 Å from the defect's centre, with bonds to four Si", "HSE06": -0.82, "r²SCAN": -0.78, "PBEsol": -0.68}, {"member": "interstitial H, 0.9 Å into the Si from interface 1: Si95, bonded to the added H, with bonds to two O, two Si and one H", "HSE06": -1.19, "r²SCAN": -1.15, "PBEsol": -1.03}, {"member": "interstitial H, 0.4 Å into the Si from interface 1: Si96, bonded to the added H, with bonds to two O, two Si and one H", "HSE06": -1.18, "r²SCAN": -1.14, "PBEsol": -1.03}, {"member": "interstitial H, 0.9 Å into the amorphous SiO₂ from interface 1: Si85, 5.4 Å from the defect's centre, with bonds to four Si", "HSE06": -0.34}, {"member": "interstitial H, 0.9 Å into the amorphous SiO₂ from interface 1: Si92, bonded to the added H, with bonds to three Si, one H and one O", "HSE06": -0.75, "r²SCAN": -0.72, "PBEsol": -0.67}, {"member": "interstitial H, 1.4 Å into the amorphous SiO₂ from interface 1: Si85, 5.6 Å from the defect's centre, with bonds to four Si"}, {"member": "interstitial H, 1.4 Å into the amorphous SiO₂ from interface 1: Si96, bonded to the added H, with bonds to two O, one H and one Si"}, {"member": "interstitial H, 2.2 Å into the amorphous SiO₂ from interface 1: Si138, bonded to the added H, with bonds to three O and one H", "note": "With the defect in charge −1, 4 bonds beyond the defect's own atoms have formed or broken, so the changes include a rearrangement of the stack.", "PBEsol": -0.43}, {"member": "interstitial H, 2.2 Å into the amorphous SiO₂ from interface 1: Si89, 4.1 Å from the defect's centre, with bonds to two O and two Si", "note": "With the defect in charge −1, 4 bonds beyond the defect's own atoms have formed or broken, so the changes include a rearrangement of the stack.", "HSE06": -0.05, "r²SCAN": -0.05, "PBEsol": -0.04}, {"member": "interstitial H, 7.4 Å into the Si from interface 4: Si47, 2.7 Å from the defect's centre, with bonds to four Si", "PBEsol": -0.38}, {"member": "interstitial H, 7.4 Å into the Si from interface 4: Si52, bonded to the added H, with bonds to four Si and one H", "HSE06": -0.45, "r²SCAN": -0.44}]}, {"quantity": "the change that the defect makes in an atom's O 1s binding energy, in eV, with the defect in charge 0", "methods_and_checks": ["XPS binding energies by ΔSCF in VASP 6.6.1, with plane waves to 420 eV and PAW potentials, in the screened hybrid HSE06, the meta-GGA r²SCAN and the GGA PBEsol, each self-consistent. A binding energy is the total energy with one core electron taken from one atom, less the ground state's, with the atoms held. The valence electrons relax about the hole. The hole is spherical and has no spin, and the other core electrons are frozen, so there are no multiplets, spin–orbit splittings, satellites or widths. The structures were relaxed beforehand in our DFT code's HSE06. The runs have the one k-point (¼, ¼, ¼). The electron leaves the cell, and the hole's periodic images are removed by this study's own solution of Komsa and Pasquarello's model, with the layers' calculated optical permittivities. That leaves a lone hole at its nearest interface, with the thick layer on each side going on for ever, and with any layer of under 8.5 Å between them as it is. No layer has free carriers. The defect has the lowest form that a search found near its site, from starts that were built by rule or proposed by learned potentials. It's named as it was built, and its bonds show what it became. Only a few of the added and near atoms have a hole. Most near ones were picked for a bond to an added atom or for the largest change of their potential in our DFT code, so they aren't typical. Each charge has the spin that a search for lower electronic states found in our DFT code, and keeps it with the hole. Of the charges that stayed at the defect, those given are up to three that HSE06 has lowest as the Fermi level crosses the gap of Si, with the one at its top, and the neutral one of a bare O vacancy. None under −4 was tried, and those over +4 only for some impurities and added protons. The defect's own images are removed by that model too, with static permittivities, and its cell is lined up with the clean stack at the far atoms. Each binding energy is calculated as a difference from the same line in a gas, and put on an absolute scale by the measured O 1s at 539.9 eV in H₂O (as given in Huang, J. Chem. Theory Comput., 20, 7990, 2024). A shift uses no measured value. The valence edge of Si is its bulk's, at the layer's middle in the clean stack, in each functional's own bands, and a crystal's includes spin–orbit coupling. Its distance from this cell's last filled level is our DFT code's, with r²SCAN's for PBEsol. A measurement from the Fermi level is higher by that level's height over the edge. Against measurements, this study's HSE06 values (r²SCAN's at metals) were off on average by 0.32 eV (28.4%) in 55 shifts of atoms at interfaces or defects (with the right sign in 50 of the 51 of 0.3 eV or more), 0.33 eV (12.1%) in 16 shifts between layers (with the right sign in 16 of the 16 of 0.3 eV or more) and 0.42 eV (42% of a typical shift of 1 eV) in 38 lines counted from another element's or from a metal's Fermi level. Our marks are 25% with nine right signs in ten for each of the first two groups, and 0.5 eV for the third. By those, the first misses. Without GeO₂'s values, whose miss led us to change Ge's PAW file, the first group was 0.29 eV (26.6%) off, and the first misses. 49 more measured values have no calculated one. A measured peak's assignment to a bonding is itself often inferred, and some were measured on another shell, as Ga's and Ge's 3d. Of the shifts in the first two groups, O's 12 were 0.50 eV (32.1%) off. As a test of the frozen core, HSE06's shifts between gas molecules were set against all-electron ΔSCF in PySCF: O 1s was, on average over 15 shifts, 0.02 eV (1%) off. Each value is one atom's, in one small model, and atoms of one bonding differ by a few tenths of an eV in a glass. The core is frozen but for the hole."], "members": [{"member": "interstitial H, 0.2 Å into the Si from interface 1: O99, 2.6 Å from the defect's centre, with bonds to two Si", "PBEsol": 0.12}, {"member": "interstitial H, 1.4 Å into the amorphous SiO₂ from interface 1: O97, 5.8 Å from the defect's centre, with bonds to two Si", "HSE06": -0.01, "r²SCAN": -0.02, "PBEsol": -0.03}]}, {"quantity": "the change that the defect makes in an atom's Si 2p binding energy, in eV, with the defect in charge 0", "methods_and_checks": ["XPS binding energies by ΔSCF in VASP 6.6.1, with plane waves to 420 eV and PAW potentials, in the screened hybrid HSE06, the meta-GGA r²SCAN and the GGA PBEsol, each self-consistent. A binding energy is the total energy with one core electron taken from one atom, less the ground state's, with the atoms held. The valence electrons relax about the hole. The hole is spherical and has no spin, and the other core electrons are frozen, so there are no multiplets, spin–orbit splittings, satellites or widths. The structures were relaxed beforehand in our DFT code's HSE06. The runs have the one k-point (¼, ¼, ¼). The electron leaves the cell, and the hole's periodic images are removed by this study's own solution of Komsa and Pasquarello's model, with the layers' calculated optical permittivities. That leaves a lone hole at its nearest interface, with the thick layer on each side going on for ever, and with any layer of under 8.5 Å between them as it is. No layer has free carriers. The defect has the lowest form that a search found near its site, from starts that were built by rule or proposed by learned potentials. It's named as it was built, and its bonds show what it became. Only a few of the added and near atoms have a hole. Most near ones were picked for a bond to an added atom or for the largest change of their potential in our DFT code, so they aren't typical. Each charge has the spin that a search for lower electronic states found in our DFT code, and keeps it with the hole. Of the charges that stayed at the defect, those given are up to three that HSE06 has lowest as the Fermi level crosses the gap of Si, with the one at its top, and the neutral one of a bare O vacancy. None under −4 was tried, and those over +4 only for some impurities and added protons. The defect's own images are removed by that model too, with static permittivities, and its cell is lined up with the clean stack at the far atoms. Each binding energy is calculated as a difference from the same line in a gas, and put on an absolute scale by the measured Si 2p at 107.3 eV in SiH₄ (as given in Ozaki, arXiv:1607.05544, 2016). A shift uses no measured value. The valence edge of Si is its bulk's, at the layer's middle in the clean stack, in each functional's own bands, and a crystal's includes spin–orbit coupling. Its distance from this cell's last filled level is our DFT code's, with r²SCAN's for PBEsol. A measurement from the Fermi level is higher by that level's height over the edge. Against measurements, this study's HSE06 values (r²SCAN's at metals) were off on average by 0.32 eV (28.4%) in 55 shifts of atoms at interfaces or defects (with the right sign in 50 of the 51 of 0.3 eV or more), 0.33 eV (12.1%) in 16 shifts between layers (with the right sign in 16 of the 16 of 0.3 eV or more) and 0.42 eV (42% of a typical shift of 1 eV) in 38 lines counted from another element's or from a metal's Fermi level. Our marks are 25% with nine right signs in ten for each of the first two groups, and 0.5 eV for the third. By those, the first misses. Without GeO₂'s values, whose miss led us to change Ge's PAW file, the first group was 0.29 eV (26.6%) off, and the first misses. 49 more measured values have no calculated one. A measured peak's assignment to a bonding is itself often inferred, and some were measured on another shell, as Ga's and Ge's 3d. Of the shifts in the first two groups, Si's 36 were 0.20 eV (10.8%) off. As a test of the frozen core, HSE06's shifts between gas molecules were set against all-electron ΔSCF in PySCF: Si 2p was, on average over 5 shifts, 0.26 eV (12%) too large. Each value is one atom's, in one small model, and atoms of one bonding differ by a few tenths of an eV in a glass. The core is frozen but for the hole."], "members": [{"member": "interstitial H, 0.2 Å into the Si from interface 1: Si96, bonded to the added H, with bonds to two O, one H and one Si", "HSE06": 0.01, "r²SCAN": 0.03, "PBEsol": -0.05}, {"member": "interstitial H, 1.4 Å into the amorphous SiO₂ from interface 1: Si85, 5.6 Å from the defect's centre, with bonds to four Si", "HSE06": -0.01, "r²SCAN": -0.01, "PBEsol": -0.02}, {"member": "interstitial H, 1.4 Å into the amorphous SiO₂ from interface 1: Si96, bonded to the added H, with bonds to two O, one H and one Si", "PBEsol": 0.06}]}]}